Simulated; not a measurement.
{"formula": "FrCm2F8", "space_group": "C2/m", "property": "relaxed structure and formation energy", "method": {"name": "r²SCAN", "program": "dft", "known_error": "On compounds of Pa to Cm in our tests, with or without rVV10, it missed over 50 measured formation enthalpies by 0.07 to 0.08 eV per atom and 147 volumes by 2.2% on average."}, "notes": ["DFT took every step of the relaxation. No distortion of lower symmetry was looked for, except any that an order of spins or orbitals brings, so the crystal may be unstable against one.", "The values with spin–orbit coupling rest on a further run, with no atom moved and the spins started along c. All the others leave it out. With Pa to Cm we haven't tested the coupling's effect on the formation energy against measurement, and it can differ much between functionals and between programs.", "The hull is built from a list of measured and predicted phases of these elements, in the same method. Most of those were relaxed by a learned potential and then loosely by DFT, which in a few left the potential's cell as it was.", "The density takes Cm's mass number as 247.", "The states at the Fermi level are averaged over about 0.1 eV.", "A label such as F1 counts that element's sites, in the structure's order.", "Our list of phases has no other structure of this formula, so none was compared.", "Nearly all the compounds of Cm and Fr from which the hull is built are copies of like elements' compounds, so a missing competing phase is likelier than usual.", "Francium and curium have no stable isotopes, so this crystal is radioactive.", "Without a U, r²SCAN can turn an insulating oxide or halide with moments into a metal.", "r²SCAN can choose the wrong magnetic order in a metal."], "caution": "Some of these results are doubtful; see the notes after them.", "structure": {"cell": {"a": 7.146, "b": 11.33, "c": 4.496, "beta": 95.56}, "sites": [["Fr", "2a", 0, 0, 0], ["Cm", "4h", 0, 0.3274, 0.5], ["F", "4g", 0, 0.2829, 0], ["F", "4i", 0.4105, 0, 0.2537], ["F", "8j", 0.1882, 0.1527, 0.5531]], "relaxed_in": "r²SCAN", "before_relaxation": {"source": "a guess, made by putting other elements into another crystal's structure, with its cell estimated from like compounds, by learned potentials and a fit to DFT's volumes", "space_group": "C2/m", "cell": {"a": 7.219, "b": 11.372, "c": 4.528, "beta": 96.04}, "sites": [["Fr", "2a", 0, 0, 0], ["Cm", "4h", 0, 0.3266, 0.5], ["F", "4g", 0, 0.2781, 0], ["F", "4i", 0.408, 0, 0.2468], ["F", "8j", 0.188, 0.1496, 0.5539]]}}, "values": {"formation_energy_eV_per_atom": -3.716, "energy_above_hull_meV_per_atom": 0, "band_gap_eV": 0.0, "states_at_fermi_level_per_eV_per_atom": 0.62, "unenhanced_sommerfeld_coefficient_mJ_per_K2_per_mol_of_atoms": 1.45, "density_g_per_cm3": 7.97, "volume_Å3_per_atom": 16.47, "magnetic_order": "ferromagnetic", "kind_of_order_is_decided_in_this_method": false, "net_moment_μB_per_formula_unit": 13.0, "formation_energy_with_spin_orbit_eV_per_atom": -3.74, "band_gap_with_spin_orbit_eV": 0.0, "states_at_fermi_level_with_spin_orbit_per_eV_per_atom": 0.65, "dimensions_of_bonding": 3, "is_polar": false, "nearest_neighbours_Å": {"Cm–F": 2.28, "Fr–F": 3.04}, "neighbours": {"Fr": "12 F (2 at 3.04, 4 at 3.06 and 6 at 3.21 Å) [distorted FrF₁₂ cuboctahedron]", "Cm": "8 F at 2.28 to 2.39 Å", "F1": "2 Cm at 2.30 Å (155° apart) and 1 Fr at 3.21 Å", "F2": "2 Cm at 2.31 Å (116° apart) and 1 Fr at 3.04 Å", "F3": "2 Cm at 2.28 and 2.39 Å (117° apart) and 2 Fr at 3.06 and 3.21 Å"}, "shortest_distances_of_other_pairs_Å": {"Cm–Cm": 3.91}}, "notes_on_the_results": {"notes": ["Through its 8 F, Cm shares edges with 3 Cm, and corners with 2 Cm. That count leaves out Fr.", "The formation energy is relative to bcc Fr (a calculated form, as the solid has never been made), antiferromagnetic distorted double hcp Cm and F₂ molecules.", "The relaxed crystal is itself among the listed phases, one built by analogy with a form of CsCe₂F₈.", "The magnetic order is undecided, since the lowest states are too close to rank with confidence.", "Its Fermi level lies about 0.2 eV below a gap of about 3.7 eV, with 1 hole between them for every 11 atoms.", "The lowest mixture of other formulas isn't listed, since one of its compounds is held out so that predictions can be checked on it. It counts in the hull as any other does."]}, "run_times": {"relaxation_and_ground_state": ["r²SCAN single point (11 atoms, 60 k-points, spin-polarised): 53 s on 4 vCPUs (Intel Xeon).", "r²SCAN single point, 19 runs (spin-polarised): from 11 s (11 atoms, 160 k-points, light settings) to 4.5 min (44 atoms, 144 k-points) on 16 vCPUs, summing to 15 min.", "r²SCAN relaxation, 2 runs (spin-polarised): 3.6 min (11 atoms, 200 k-points, 7 steps) and 6.5 min (44 atoms, 75 k-points, 5 steps) on 16 vCPUs (Intel Xeon).", "r²SCAN single point with band energies, 2 runs (11 atoms, 576 k-points, spin-polarised): 64 s (bands at 42 k-points) and 2.9 min (bands at 354 k-points) on 16 vCPUs.", "r²SCAN single point with density of states (11 atoms, 128 k-points, 1,024-point k-mesh for the density of states, spin-polarised): 35 s on 16 vCPUs (Intel Xeon).", "r²SCAN+SOC single point with density of states (11 atoms, 128 k-points, 1,024-point k-mesh for the density of states): 2.9 min on 16 vCPUs (AMD EPYC).", "Together these used 8.7 vCPU-hours."]}}